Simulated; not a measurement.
{"step": "CFCO* → CCO* + F*", "face": "Cu(111)", "about": "Part of a network of reactions for the thermal atomic layer deposition of Cu on itself. The slab was cut from the crystal at rev-vdW-DF2's lattice (a = 3.608 Å), and is 6.2 Å thick, with its lowest 50% of atoms held. In rev-vdW-DF2's tests of this slab with Cl, CO and an adatom, a finer k-mesh than the energies' moved an energy of adsorption by up to 0.02 eV (1.4%), a wider cell (where the site was the same) by 0.03 eV (2.2%), and more held layers by 0.04 eV (3.0%), where the percentages are of those energies' mean size.", "method": "Plane-wave PAW DFT in our DFT code. rev-vdW-DF2 made the structures and vibrations, from starts that learned potentials proposed, and r²SCAN+rVV10, optB88-vdW and RPBE are single points on those structures. optB88-vdW is close kin to rev-vdW-DF2, so their agreement shows little, and RPBE has no dispersion, so it binds large fragments too weakly. A star marks what is adsorbed. Each fragment is alone in its cell on a clean face, where a film that grows is crowded and rough. Energies are electronic, with no zero-point energy unless they say so. The slab is Cu64, with its lowest 32 atoms held, in a cell of 0.90 nm² by 22.5 Å, with a dipole correction. Its k-mesh is 2×2 shifted for structures and 4×4 shifted for energies, which are extrapolated from a Gaussian smearing of 0.2 eV. Each energy had a search for lower electronic states. rev-vdW-DF2's also tested for a magnet, and the other methods have spin only where it found one. Wavenumbers are with the slab held still, so by the reduced mass the stretch of a bond to one of its atoms is too low, by up to about half where that atom is much the lighter. Reactants and products are each at their lowest found, and apart, from runs that aren't among those timed here. Atoms count as bonded within 1.22 times the sum of their covalent radii plus 0.1 Å, and hollows of different stacking aren't told apart.", "search": "The learned potential PET-MAD began 18 scans and 40 guesses with the bonds half made, and refined the lowest, which it also tried at 24 other places. Another learned potential climbed from 32 copies of the lowest tops. DFT tried 3 of the lowest paths, and a lower one may exist. Moves between sites and conformers are taken to be faster than the step. One calculator jumped between all these structures, which is the likely cause of any warning on its trajectory's energy.", "known_errors": ["Against 15 barriers of small molecules on Ru, Rh, Ir and NiAl, derived from measurements (three are those of functionals that match molecular beams, one of them RPBE), the mean absolute error was 0.41 eV (46% of the mean size) in rev-vdW-DF2, 0.50 (55%) in r²SCAN+rVV10, 0.35 (39%) in optB88-vdW and 0.16 (18%) in RPBE. On average rev-vdW-DF2 put the 7 from the gas 0.56 eV (77%) too low, the 5 splittings on the surface 0.29 eV (31%) too low and the 3 recombinations 0.28 eV (22%) too high. In rev-vdW-DF2, 29 differences between them of over 0.2 eV (0.87 on average) were 58% off, and 86% had the right sign. So rev-vdW-DF2 missed our pass mark (0.2 eV and 25%, with differences under 50% off and 85% right in sign). RPBE met it. Trends between faces are barely tested. No measured case had a halogen, a precursor or a large ligand, or was on Mo or a silicide.", "A random 162 steps were searched again on PET-MAD alone, about three times as hard and from another seed. In rev-vdW-DF2 its top was over 0.1 eV lower (about 14% of a typical barrier) in 24, and that much higher in 11. Only 10 of the lower ones were converged saddles that lead to the products, and those were at most 0.5 eV lower.", "As a test of the program alone, VASP made r²SCAN+rVV10 single points on the same structures for 1099 steps of smaller fragments without spin. Its barriers differed from our DFT code's by a mean 0.004 eV (0.6% of their mean size), and by at most 0.03."], "outcome": "The top is a saddle that was converged on DFT's forces, with a negative curvature along its mode. DFT relaxations from its two sides gave the structures before and after it. Those could stop at 0.05 eV/Å, so either may be a shelf and no true minimum.", "top_above_the_reactants_eV": {"rev-vdW-DF2": 0.33, "r²SCAN+rVV10": 0.44, "optB88-vdW": 0.22, "RPBE": 0.25, "range": "0.22 eV, 71% of their mean size (0.22 eV without RPBE)"}, "reaction_energy_eV": {"rev-vdW-DF2": -1.49, "r²SCAN+rVV10": -1.73, "optB88-vdW": -1.6, "RPBE": -1.52, "range": "0.24 eV, 15% of their mean size (0.24 eV without RPBE)", "signs": "agree"}, "rates": {"about": "By transition-state theory, at kT/h over the highest in free energy of the top and the two sides, with no tunnelling, diffusion or count of equivalent paths. Where two fragments meet, a constant is per site, and is to be multiplied by both coverages. The adsorbate's atoms vibrate harmonically on a rigid slab, with imaginary modes and those under 50 cm⁻¹ raised to that, which understates the entropy of what is loosely bound.", "°C": [200, 300, 400], "forward": {"rev-vdW-DF2_zero_point_change_to_the_top_eV": -0.02, "rev-vdW-DF2_prefactor_over_the_top_at_300_°C_per_s": "1.7e+13", "log10_rate_constant_per_s": {"rev-vdW-DF2": [9.9, 10.5, 11.0], "r²SCAN+rVV10": [8.7, 9.6, 10.2], "optB88-vdW": [11.0, 11.5, 11.8], "RPBE": [10.7, 11.2, 11.6], "range": [2.3, 1.9, 1.6], "range_without_RPBE": [2.3, 1.9, 1.6]}}, "backward": {"rev-vdW-DF2_zero_point_change_to_the_top_eV": -0.04, "rev-vdW-DF2_prefactor_over_the_top_at_300_°C_per_s": "1.4e+13", "log10_rate_constant_per_s": {"rev-vdW-DF2": [-5.9, -2.5, -0.1], "r²SCAN+rVV10": [-9.6, -5.6, -2.7], "optB88-vdW": [-5.9, -2.5, -0.1], "RPBE": [-5.3, -2.0, 0.3], "range": [4.3, 3.6, 3.0], "range_without_RPBE": [3.7, 3.1, 2.6]}}}, "in_rev-vdW-DF2": {"apart": {"CFCO*": "C to 3 Cu (×2)", "CCO*": "C to 3 Cu", "F*": "F to 3 Cu"}, "along_the_path": {"before": {"eV_against_the_top_on_the_structures_mesh": -0.33, "parting_C3–F4_Å": 1.42, "bonded": "C to 2 Cu"}, "top": {"eV_against_the_top_on_the_structures_mesh": 0.0, "parting_C3–F4_Å": 1.78, "bonded": "C to 2 Cu; F to 1 Cu"}, "after": {"eV_against_the_top_on_the_structures_mesh": -1.74, "parting_C3–F4_Å": 3.9, "bonded": "C to 3 Cu; F to 3 Cu"}}, "at_the_top": {"bonds_to_the_slab_Å": {"C3–Cu(s)": [1.94, 1.94], "F4–Cu(s)": [2.12]}, "own_bonds_Å": {"O1–C2": 1.17, "C2–C3": 1.34, "C3–F4": 1.78}, "bader_charge_e": -0.76, "bader_charges_e": {"O1": -1.03, "C2": 0.89, "C3": -0.04, "F4": -0.57}, "work_function_eV": {"clean": 5.02, "with_it": 5.46}, "d_band_centre_of_the_bonded_atoms_when_clean_eV": -2.44, "largest_move_of_a_slab_atom_Å": 0.09, "wavenumbers_cm-1": "393i 41 52 95 126 258 283 338 455 552 1184 2045", "structure_Å": "O1 0.00 0.00 3.57; C2 -0.02 0.58 2.55; C3 -0.04 1.29 1.42; F4 -0.05 2.95 2.05; Cu(s) -1.39 1.43 0.04; Cu(s) 1.31 1.44 0.03; Cu(s) -0.04 3.71 0.07"}}, "run_times": ["a search for a fragment's poses with the learned potential PET-MAD (68 atoms): 421 s on 16 vCPUs (AMD EPYC).", "a search for a step's saddles with the learned potential PET-MAD (68 atoms): 997 s on 16 vCPUs (AMD EPYC).", "rev-vdW-DF2 search for a saddle and its ends in our DFT code, with the learned potential PET-MAD choosing the steps, 2 runs (68 atoms): 309 to 449 s each on 16 vCPUs (AMD EPYC).", "rev-vdW-DF2 relaxation of a slab in our DFT code (64 atoms): 33 s on 16 vCPUs (AMD EPYC).", "rev-vdW-DF2 single point on a slab in our DFT code, with a search for lower electronic states, 3 runs (64 to 68 atoms): 61 to 371 s each on 16 vCPUs (AMD EPYC, Intel Xeon).", "r²SCAN+rVV10 single point on a slab in our DFT code, with a search for lower electronic states, 2 runs (64 to 68 atoms): 156 to 217 s each on 16 vCPUs (AMD EPYC, Intel Xeon).", "optB88-vdW single point on a slab in our DFT code, with a search for lower electronic states, 2 runs (64 to 68 atoms): 51 to 100 s each on 16 vCPUs (AMD EPYC).", "RPBE single point on a slab in our DFT code, with a search for lower electronic states, 2 runs (64 to 68 atoms): 42 to 60 s each on 16 vCPUs (AMD EPYC, Intel Xeon).", "searches for saddles and their ends with a learned potential, and not DFT (68 atoms): 17 s on one shared H100.", "rev-vdW-DF2 force constants of an adsorbate by finite differences in our DFT code (68 atoms): 418 s on 16 vCPUs (Intel Xeon)."]}